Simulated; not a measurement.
{"formula": "Rb10Au4S", "space_group": "R-3m", "property": "relaxed structure and formation energy", "method": {"name": "r²SCAN", "program": "our DFT code", "known_error": "On alloys and other crystals with few anions or none in our tests, it missed measured formation enthalpies by 0.05 eV per atom and volumes by 1.5% on average. Its competing phases and elements may have used any of our builds. Put on one zero, their energies agreed within 0.13 meV per atom in nine of ten, but about one magnetic run in fifty ended in another state."}, "notes": ["A learned potential took the relaxation's first steps, and DFT finished it. No distortion of lower symmetry was looked for, except any that an order of spins or orbitals brings, so the crystal may be unstable against one.", "The values with spin–orbit coupling rest on a further run, with no atom moved and the spins started along c. All the others leave it out. In our tests on six compounds, our DFT code and VASP differed by 0.01 eV per atom on average in the coupling's effect on the formation energy.", "The hull is built from a list of measured and predicted phases of these elements, in the same method. Most of those were relaxed by a learned potential and then loosely by DFT, which in a few left the potential's cell as it was.", "In our tests the cohesive energies of 22 transition metals missed by 0.4 eV per atom on average, and a compound carries its elements' errors in proportion.", "The states at the Fermi level are averaged over about 0.1 eV.", "A label such as Rb1 counts that element's sites, in the structure's order.", "The formation energy is relative to bcc Rb, fcc Au and orthorhombic S₈.", "Our list of phases has no other structure of this formula, so none was compared.", "r²SCAN can give a metal moments that are too large, or that the real one lacks, and can choose the wrong order."], "caution": "Some of these results are doubtful; see the notes after them.", "structure": {"cell": {"a": 5.73, "c": 72.398}, "sites": [["Rb", "6c", 0, 0, 0.0459], ["Rb", "6c", 0, 0, 0.1501], ["Rb", "6c", 0, 0, 0.251], ["Rb", "6c", 0, 0, 0.3467], ["Rb", "6c", 0, 0, 0.4486], ["Au", "6c", 0, 0, 0.2008], ["Au", "6c", 0, 0, 0.3963], ["S", "3a", 0, 0, 0]], "relaxed_in": "r²SCAN", "before_relaxation": {"source": "a calculated one from the Alexandria database", "space_group": "R-3m", "cell": {"a": 5.815, "c": 73.596}, "sites": [["Rb", "6c", 0, 0, 0.0453], ["Rb", "6c", 0, 0, 0.1501], ["Rb", "6c", 0, 0, 0.2515], ["Rb", "6c", 0, 0, 0.3464], ["Rb", "6c", 0, 0, 0.4486], ["Au", "6c", 0, 0, 0.2007], ["Au", "6c", 0, 0, 0.3958], ["S", "3a", 0, 0, 0]]}}, "values": {"formation_energy_eV_per_atom": -0.377, "energy_above_hull_meV_per_atom": 47, "cohesive_energy_eV_per_atom": 1.99, "band_gap_eV": 0.0, "states_at_fermi_level_per_eV_per_atom": 0.59, "unenhanced_sommerfeld_coefficient_mJ_per_K2_per_mol_of_atoms": 1.38, "density_g_per_cm3": 4.05, "volume_Å3_per_atom": 45.75, "magnetic_order": "ferromagnetic", "kind_of_order_is_decided_in_this_method": false, "net_moment_μB_per_formula_unit": 2.51, "formation_energy_with_spin_orbit_eV_per_atom": -0.353, "band_gap_with_spin_orbit_eV": 0.0, "states_at_fermi_level_with_spin_orbit_per_eV_per_atom": 0.63, "dimensions_of_bonding": 3, "is_polar": false, "nearest_neighbours_Å": {"Rb–S": 3.32, "Rb–Au": 3.53}, "neighbours": {"Rb1": "1 S at 3.32 Å, 3 Au at 3.53 Å and 6 Rb (3 at 4.06 and 3 at 4.23 Å)", "Rb2": "4 Au (3 at 3.54 and 1 at 3.67 Å) and 6 Rb (3 at 4.08 and 3 at 4.16 Å)", "Rb3 and Rb5": "4 Au at 3.54 to 3.79 Å and 6 Rb at 4.08 to 4.23 Å", "Rb4": "3 S at 3.45 Å and 1 Au at 3.59 Å [RbS₃, with angles of 112°]", "Au1 and Au2": "8 Rb at 3.53 to 3.79 Å [cube]", "S": "8 Rb (2 at 3.32 and 6 at 3.45 Å) [SRb₈ cube]"}, "shortest_distances_of_other_pairs_Å": {"Rb–Rb": 3.83}, "lowest_mixture_of_other_formulas": [{"formula": "Rb5Au3", "space_group": "P4/ncc", "share_of_atoms": 0.711, "formation_energy_eV_per_atom": -0.255, "structure_is_from": "Alexandria"}, {"formula": "Rb2S", "space_group": "Fm-3m", "share_of_atoms": 0.2, "formation_energy_eV_per_atom": -1.212, "structure_is_from": "the Materials Project"}, {"formula": "Rb", "share_of_atoms": 0.089}], "energy_above_that_mixture_meV_per_atom": 47}, "notes_on_the_results": {"notes": ["The magnetic order is undecided, since the lowest states are too close to rank with confidence."]}, "run_times": {"relaxation_and_ground_state": ["The learned potential PET-MAD, first guess at the structure, which DFT may not use (15 atoms): 11 s on 4 vCPUs (Intel Xeon).", "Our DFT code, r²SCAN single point, 2 runs (15 atoms): 11 s (16 k-points, spin-polarised) and 17 s (64 k-points, light settings) on 4 vCPUs.", "Our DFT code, r²SCAN single point, 8 runs (spin-polarised, light settings): from 11 s (15 atoms, 64 k-points) to 72 s (30 atoms, 49 k-points) on 16 vCPUs, summing to 4.7 min.", "Our DFT code, r²SCAN relaxation, 5 runs (15 atoms): from 18 s (169 k-points, 2 steps) to 39 s (100 k-points, spin-polarised, 5 steps) on 16 vCPUs (Intel Xeon), summing to 2.4 min.", "Our DFT code, r²SCAN single point with band energies (15 atoms, 169 k-points, bands at 58 k-points, spin-polarised): 43 s on 16 vCPUs (Intel Xeon).", "Our DFT code, r²SCAN single point with density of states (15 atoms, 25 k-points, 200-point k-mesh for the density of states, spin-polarised): 18 s on 16 vCPUs (Intel Xeon).", "Our DFT code, r²SCAN+SOC single point with density of states (15 atoms, 25 k-points, 200-point k-mesh for the density of states): 77 s on 16 vCPUs (Intel Xeon).", "Together these used 2.5 vCPU-hours."]}}